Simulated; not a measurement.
{"formula": "MnTi3Te6", "space_group": "R-3", "property": "electric field gradients and quadrupole couplings", "method": {"name": "r²SCAN", "program": "dft", "known_error": "In our tests on 74 crystals, none a known magnet or with a U, 83 quadrupole couplings lay typically 10% from the measured ones, but small ones can be far off, and in four salts with nearly degenerate d orbitals Fe's Mössbauer splittings were mostly 1.6 to 3 times too large."}, "notes": ["The gradients are for atoms at rest. Vzz is the tensor's principal value of largest size. A coupling is the size of eQVzz/h, for the isotope's tabulated quadrupole moment Q (Stone, IAEA, INDC(NDS)-0833, 2021). A site's number counts its element's sites in the structure's order.", "Spin–orbit coupling is left out, which can move the gradients at and beside Te. In our tests it moved some heavy elements' by next to nothing, and Bi's in Bi₂Se₃ by over half.", "The gradients are those of the magnetic state, whose order, uneven filling of the orbitals or slight distortion can give a site a gradient or an asymmetry that the structure's symmetry forbids. Where it makes a site's atoms differ, the largest is given. An NQR line leaves out the hyperfine field of that order, which would split it.", "The remaining notes are on the crystal's structure and ground state.", "r²SCAN can give a metal moments that are too large, or that the real one lacks, and can choose the wrong order."], "caution": "Some of these results are doubtful; see the notes after them.", "values": {"sites": {"Mn": {"Vzz_1e21_V_per_m2": -1.9, "asymmetry": 0.0, "Vzz_axis": "along c", "isotope": "55Mn", "quadrupole_coupling_size_MHz": 15.1, "highest_NQR_line_MHz": 4.54}, "Ti1": {"Vzz_1e21_V_per_m2": -2.08, "asymmetry": 0.0, "isotope": "49Ti", "quadrupole_coupling_size_MHz": 12.4, "highest_NQR_line_MHz": 2.66}, "Ti2": {"Vzz_1e21_V_per_m2": -3.11, "asymmetry": 0.0, "isotope": "49Ti", "quadrupole_coupling_size_MHz": 18.6, "highest_NQR_line_MHz": 3.98}, "Te": {"Vzz_1e21_V_per_m2": 7.33, "asymmetry": 0.67}}}, "structure": {"cell": {"a": 6.757, "c": 19.959}, "sites": [["Mn", "3a", 0, 0, 0], ["Ti", "3b", 0, 0, 0.5], ["Ti", "6c", 0, 0, 0.1646], ["Te", "18f", 0.0011, 0.3406, 0.9166]], "relaxed_in": "r²SCAN", "starting_structure": "a guess, made by putting other elements into a known structure and scaling its cell"}, "ground_state": {"method": "r²SCAN", "program": "dft", "energy_above_hull_meV_per_atom": 12, "magnetic_order": "ferrimagnetic"}, "notes_on_the_results": {"notes": ["By Löwdin's projections, Mn's d orbitals hold 5.48 electrons, and dxy + dx²−y² − (dxz + dyz)/2 − dz² is −0.07, with z along the axis of Vzz. These counts move charge from anions to cations, so they compare only between sites with like neighbours, and to about 0.03 electron. A positive imbalance makes Vzz more positive, but uneven p orbitals, which aren't counted, often outweigh it.", "At Ti1, Ti2 and Te, a coarser mesh of k-points may change the gradient by up to a quarter, or by 0.04 × 10²¹ V/m² where it is small."]}, "run_times": {"this_property": ["r²SCAN single point with electric field gradients, 2 runs (10 atoms, spin-polarised): 59 s (800 k-points) and 1.8 min (12×12×12 k-mesh) on 16 vCPUs (AMD EPYC).", "r²SCAN single point (10 atoms, 8×8×8 k-mesh, spin-polarised): 57 s on 16 vCPUs (Intel Xeon).", "Together these used 59 vCPU-minutes."]}}